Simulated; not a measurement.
{"formula": "GaAlO3", "space_group": "C2/m", "property": "surface energy and band edges", "of": {"face": "(2 0 -1)", "termination": "Ga, with O at 0.60 Å beneath it as cut"}, "method": {"name": "r²SCAN on a slab, with HSE06 for the band edges that are marked so", "program": "dft", "known_error": "In our tests on ten faces, ionisation energies were on average 0.4 eV off in HSE06 and 0.8 in r²SCAN, and up to 1.1 and 1.7 too low (MgO), and seven faces' affinities 0.3 and 0.4 eV off on average, and up to 0.9 and 1.2; the surface energy is untested."}, "notes": ["The band edges are the crystal's own, and leave out the face's states in the gap.", "The cut breaks 9.4 Ga–O (1.87 Å) bonds per nm², for the two new faces together.", "The slab is bare and stoichiometric. A learned potential (PET-OMat) chose its cut and starting positions, from which r²SCAN relaxed it, with its middle held. A reconstruction may have been missed.", "The remaining notes are on the crystal's structure and ground state.", "The gap in r²SCAN is typically 20 to 30% too narrow, by our tests."], "values": {"surface_energy_J_per_m2": 1.29, "ionisation_energy_eV": 8.17, "electron_affinity_eV": 4.18, "ionisation_energy_hse06_eV": 9.02, "electron_affinity_hse06_eV": 3.88, "gap_at_face_eV": 3.52, "filled_surface_states_above_valence_top_eV": 0.48, "tensile_surface_stress_averaged_over_directions_N_per_m": -2.4, "outer_atoms_move_out_from_slab_middle_A": {"Ga": -0.61}}, "structure": {"cell": {"a": 12.003, "b": 2.954, "c": 5.724, "beta": 104.26}, "sites": [["Ga", "4i", 0.0915, 0, 0.2969], ["Al", "4i", 0.3399, 0, 0.1816], ["O", "4i", 0.1651, 0, 0.6174], ["O", "4i", 0.1751, 0, 0.0611], ["O", "4i", 0.4988, 0, 0.2409]], "relaxed_in": "r²SCAN", "starting_structure": "an ordered model of a disordered alloy, made by putting other elements into a structure from the Materials Project or the Crystallography Open Database and relaxing it with the learned potential PET-OMat", "slab": {"atoms": 50, "thickness_A": 23.1, "surface_cell": {"a": 2.95, "b": 7.35, "gamma": 78.4}}}, "ground_state": {"method": "r²SCAN", "program": "dft", "energy_above_hull_meV_per_atom": 2, "magnetic_order": "none"}, "notes_on_the_results": {"notes": ["Another cut of this face gives 1.16 J/m²."]}, "run_times": {"this_property": ["The learned potential PET-OMat, first guess at the structure, which DFT may not use (10 atoms): 9 s on 4 vCPUs (Intel Xeon).", "The learned potential PET-OMat, screening and relaxations of candidate slabs, 3 runs (at most 128 atoms): from 94 s (1 face) to 5.7 min (15 faces) on 16 vCPUs (AMD EPYC), summing to 8.8 min.", "r²SCAN relaxation in a fixed cell, 8 runs (18 k-points, cell with vacuum): from 7 s (30 atoms, 5 steps) to 22 s (50 atoms, 6 steps) on 16 vCPUs (AMD EPYC), summing to 1.8 min.", "r²SCAN single point, 11 runs: from 5 s (10 atoms, 140 k-points) to 36 s (30 atoms, 28 k-points, cell with vacuum) on 4 vCPUs, summing to 3.4 min.", "r²SCAN single point, 4 runs (cell with vacuum): from 12 s (40 atoms, 28 k-points) to 15 s (50 atoms, 21 k-points) on 16 vCPUs (AMD EPYC), summing to 54 s.", "r²SCAN single point with band energies, 4 runs (cell with vacuum): from 22 s (40 atoms, 28 k-points, bands at 43 k-points) to 36 s (50 atoms, 21 k-points, bands at 44 k-points) on 16 vCPUs (AMD EPYC), summing to 1.9 min.", "r²SCAN single point with band energies, 2 runs (10 atoms, 80 k-points, bands at 1 k-point): 7 s each on 4 vCPUs (AMD EPYC).", "HSE06 single point with band energies (10 atoms, 80 k-points, bands at 2 k-points): 11 s on 16 vCPUs (AMD EPYC).", "HSE06 single point, 4 runs (30 atoms, cell with vacuum): from 87 s (15 k-points) to 1.9 min (10 k-points) on 16 vCPUs (AMD EPYC), summing to 6.4 min.", "Together these used 5.6 vCPU-hours.", "These runs were for 4 cuts of its faces together."]}}